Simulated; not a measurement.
{"material": "amorphous Si₅₀Mg₃₉B₁₁ oxide", "family": "silicate glasses and oxynitrides", "design": {"base": "Si", "second": "Mg", "second_percent": 39, "third": "B", "third_percent": 11, "fourth": null, "fourth_percent": 0, "nitrogen": 0}, "nominal_atomic_percent": {"B": 4.31, "Mg": 15.26, "O": 60.86, "Si": 19.57}, "method": "One cell of this glass, which learned potentials quenched from the melt and DFT then relaxed. One cell's values scatter about the glass's. Springs kept the hot anions from pairing. So fast a quench leaves more disorder than a real glass has, and the composition may really crystallise or unmix. VASP then calculated the cells in r²SCAN+rVV10 at one k-point, without spin. A cell counts as relaxed if no force is over 0.15 eV/Å. A learned potential proposes how the ions follow a strain or a field, and directions in which it slides are pinned. That can leave one cell's modulus a fifth too high. The moduli are Voigt's averages, an upper bound. Neighbours are counted within 1.32 times the cation's usual distance to its three nearest anions, and their means are over the cations. The mean bond length averages each kind of bond's median. The formation energy is from the elements' crystals and molecules, whose runs had their own cutoff and k-meshes, with no correction. The electrons' responses are plain r²SCAN's. The spectrum is of independent electrons on a finer mesh, with the empty bands raised by HSE06's shift. Tauc's line is fitted where α is 30,000 to 200,000 per cm, and no gap is given where it ends well below the cells' lowest transitions. The index is at 633 nm, from ε∞ in a finite field, with that spectrum's dispersion.", "check_against_measurements": {"summary": "Against measurements on dense films and bulk glasses of oxides and oxynitrides, this method's mean error, and its root-mean-square error in a change, were: density 1% low and 5% (45 cases); Young's modulus 18% low and 21% (29 cases); index 1% high and 3% (34 cases); dielectric constant κ 3% low and 37% (76 cases); Tauc gap 13% low and 23% (31 cases, and 1 with no value). Over amorphous materials of all sorts, they were 1% high and 2% for 50 bond lengths, and 1% high and 13% for 53 coordination numbers. No formation energy or thermal conductivity was compared.", "properties": {"density": {"bar": "met", "least_change_taken_as_resolved": "12%"}, "Young's modulus": {"bar": "missed, with an error in a change of 21% (23% among films), against a bar of 11% and 64% for predicting no change", "least_change_taken_as_resolved": "26%"}, "refractive index": {"bar": "missed, with an error in a change of 4.1% among films, against a bar of 3.5% and 19% for predicting no change", "least_change_taken_as_resolved": "7%"}, "dielectric constant κ": {"bar": "missed, with an error in a change of 37% (45% among films), against a bar of 15% and 90% for predicting no change", "least_change_taken_as_resolved": "57%"}, "Tauc gap": {"bar": "missed, with an error in a change of 23%, against a bar of 9% and 39% for predicting no change", "least_change_taken_as_resolved": "26%"}, "mean bond length": {"bar": "missed, with an error in a change of 2.7% among films, against a bar of 2% and 22% for predicting no change", "least_change_taken_as_resolved": "4%"}, "mean coordination number": {"bar": "missed, with an error in a change of 13% (15% among films), against a bar of 10% and 69% for predicting no change", "least_change_taken_as_resolved": "17%"}}}, "atoms_in_the_cell": {"B": 4, "Mg": 15, "O": 59, "Si": 19}, "density_g_per_cm3": 2.553, "youngs_modulus_gpa": 71.458, "mean_coordination": 4.105, "mean_bond_length_angstrom": 1.774, "formation_energy_ev_per_atom": -2.906, "static_dielectric_constant": 5.757, "refractive_index": 1.55, "tauc_gap_ev": 5.92, "bulk_modulus_gpa": 55.695, "shear_modulus_gpa": 27.779, "electronic_dielectric_constant": 2.372, "hse06_gap_between_levels_at_gamma_ev": 5.492, "failures": [], "structure_from_the_learned_potential": {"cubic_cell_side_angstrom": 10.728, "positions_angstrom": {"B": [[4.223, 7.111, 4.283], [2.997, 3.92, 10.063], [2.639, 0.371, 10.011], [3.451, 10.639, 4.337]], "Mg": [[9.715, 4.706, 2.946], [9.143, 1.878, 3.746], [0.366, 0.613, 2.248], [0.824, 2.566, 0.193], [6.308, 3.629, 10.342], [0.946, 1.243, 8.048], [9.045, 3.16, 8.803], [6.715, 1.137, 8.963], [7.902, 4.137, 5.567], [6.389, 5.777, 2.619], [3.464, 8.386, 9.671], [3.446, 8.187, 2.267], [1.359, 5.738, 0.884], [6.097, 1.136, 5.706], [1.181, 6.726, 3.685]], "O": [[7.294, 8.842, 0.822], [8.616, 3.204, 2.229], [10.029, 6.588, 4.013], [1.873, 1.724, 6.287], [9.094, 6.764, 9.706], [8.009, 4.477, 10.03], [2.223, 10.301, 4.961], [9.766, 8.32, 1.531], [0.143, 0.933, 4.123], [5.936, 9.965, 9.684], [10.636, 0.288, 6.581], [4.142, 3.4, 10.652], [7.374, 8.393, 8.101], [7.846, 7.927, 3.304], [7.735, 5.421, 4.047], [10.139, 5.31, 0.909], [3.43, 10.328, 2.911], [5.683, 10.637, 1.589], [9.786, 3.501, 4.932], [1.524, 7.515, 1.764], [8.542, 9.715, 6.256], [7.233, 1.911, 0.082], [1.33, 2.367, 2.068], [1.863, 4.119, 0.018], [8.152, 1.284, 5.35], [0.508, 8.165, 10.078], [4.457, 2.08, 2.275], [1.073, 10.019, 1.147], [3.281, 4.379, 2.236], [3.006, 4.37, 8.771], [2.906, 7.424, 4.147], [5.816, 2.945, 8.509], [6.254, 3.209, 5.978], [4.549, 8.482, 0.604], [10.635, 2.801, 7.687], [9.165, 0.837, 1.923], [5.404, 5.396, 7.455], [4.868, 8.109, 8.02], [2.99, 6.551, 7.379], [0.996, 4.887, 2.942], [9.076, 4.592, 7.092], [6.015, 10.655, 7.327], [10.001, 8.054, 7.682], [2.542, 3.095, 4.291], [8.18, 7.213, 5.893], [5.841, 4.297, 1.511], [4.864, 7.042, 5.517], [2.742, 10.071, 9.168], [4.505, 0.457, 4.872], [0.693, 6.001, 8.572], [1.789, 1.415, 9.731], [4.939, 6.988, 3.129], [1.236, 4.341, 6.181], [8.47, 1.175, 7.992], [7.841, 6.39, 1.255], [2.743, 6.623, 10.04], [3.811, 3.46, 6.58], [3.459, 0.519, 0.405], [9.725, 2.392, 10.546]], "Si": [[8.618, 2.073, 0.993], [4.455, 3.529, 1.559], [8.496, 6.841, 4.363], [8.237, 7.946, 1.728], [4.218, 0.558, 1.801], [8.557, 8.312, 7.003], [5.842, 9.439, 0.527], [8.799, 5.613, 0.087], [8.916, 0.529, 6.578], [6.036, 9.299, 8.157], [10.382, 3.85, 6.463], [2.403, 3.234, 5.878], [10.447, 7.242, 9.002], [2.316, 5.859, 8.693], [1.035, 0.593, 5.378], [1.965, 3.606, 2.88], [4.568, 6.742, 7.062], [0.532, 8.57, 0.938], [5.309, 3.745, 7.183]]}}, "structure_relaxed_by_dft": {"cubic_cell_side_angstrom": 10.704, "positions_angstrom": {"B": [[4.237, 7.092, 4.267], [2.991, 3.883, 10.041], [2.634, 0.396, 9.99], [3.442, 10.603, 4.338]], "Mg": [[9.696, 4.699, 2.941], [9.108, 1.878, 3.738], [0.362, 0.616, 2.256], [0.799, 2.592, 0.196], [6.285, 3.613, 10.318], [0.945, 1.224, 8.054], [9.009, 3.141, 8.776], [6.687, 1.132, 8.95], [7.885, 4.162, 5.557], [6.38, 5.746, 2.595], [3.424, 8.38, 9.639], [3.446, 8.151, 2.259], [1.364, 5.738, 0.882], [6.081, 1.149, 5.692], [1.179, 6.723, 3.694]], "O": [[7.273, 8.803, 0.788], [8.597, 3.202, 2.22], [10.006, 6.596, 4.008], [1.877, 1.71, 6.295], [9.072, 6.751, 9.685], [7.984, 4.459, 10.006], [2.211, 10.263, 4.957], [9.748, 8.304, 1.5], [0.148, 0.96, 4.131], [5.908, 9.95, 9.655], [10.608, 0.279, 6.582], [4.14, 3.373, 10.637], [7.355, 8.38, 8.095], [7.834, 7.945, 3.295], [7.719, 5.421, 4.022], [10.129, 5.28, 0.896], [3.425, 10.279, 2.91], [5.679, 10.599, 1.595], [9.757, 3.514, 4.914], [1.525, 7.513, 1.756], [8.52, 9.689, 6.229], [7.199, 1.896, 0.088], [1.316, 2.368, 2.062], [1.868, 4.121, 0.031], [8.133, 1.287, 5.344], [0.524, 8.147, 10.036], [4.442, 2.062, 2.292], [1.07, 10.023, 1.121], [3.286, 4.369, 2.246], [2.998, 4.333, 8.745], [2.915, 7.4, 4.134], [5.803, 2.932, 8.489], [6.251, 3.22, 5.956], [4.521, 8.461, 0.592], [10.604, 2.782, 7.664], [9.138, 0.825, 1.929], [5.403, 5.386, 7.458], [4.844, 8.093, 7.998], [2.981, 6.515, 7.342], [0.999, 4.892, 2.942], [9.054, 4.596, 7.085], [5.996, 10.638, 7.298], [9.981, 8.032, 7.653], [2.529, 3.07, 4.287], [8.137, 7.189, 5.883], [5.843, 4.265, 1.51], [4.877, 7.024, 5.503], [2.71, 10.072, 9.133], [4.491, 0.463, 4.866], [0.688, 5.968, 8.547], [1.804, 1.464, 9.725], [4.954, 6.971, 3.108], [1.237, 4.335, 6.175], [8.443, 1.166, 7.987], [7.837, 6.369, 1.263], [2.745, 6.599, 10.006], [3.813, 3.458, 6.554], [3.47, 0.514, 0.402], [9.692, 2.368, 10.513]], "Si": [[8.588, 2.06, 0.991], [4.452, 3.506, 1.567], [8.469, 6.845, 4.348], [8.222, 7.935, 1.716], [4.209, 0.541, 1.807], [8.528, 8.29, 6.988], [5.822, 9.411, 0.516], [8.781, 5.593, 0.085], [8.892, 0.526, 6.568], [6.011, 9.283, 8.131], [10.355, 3.844, 6.45], [2.399, 3.219, 5.874], [10.426, 7.216, 8.971], [2.313, 5.826, 8.662], [1.033, 0.586, 5.383], [1.959, 3.601, 2.882], [4.563, 6.725, 7.044], [0.539, 8.564, 0.921], [5.305, 3.742, 7.17]]}}, "run_times": ["melt and quench on the learned potential PET-MAD-S 1.6 (with VASP's single points, to correct its pressure), 6 runs (97 to 102 atoms): 5,078 to 7,104 s each on 4 vCPUs (AMD EPYC).", "r²SCAN+rVV10 relaxation in VASP, 6 runs (97 to 102 atoms): 211 to 591 s each on 16 vCPUs (AMD EPYC, Intel Xeon).", "r²SCAN response to a field in VASP, 4 runs (97 to 100 atoms): 903 to 1,983 s each on 16 vCPUs (AMD EPYC, Intel Xeon).", "r²SCAN+rVV10 force constants in VASP, 4 runs (97 to 100 atoms): 374 to 542 s each on 16 vCPUs (AMD EPYC, Intel Xeon).", "r²SCAN+rVV10 elastic constants in VASP, 6 runs (97 to 102 atoms): 549 to 980 s each on 16 vCPUs (AMD EPYC, Intel Xeon).", "HSE06 levels in VASP, 4 runs (97 to 100 atoms): 110 to 130 s each on 16 vCPUs (AMD EPYC).", "r²SCAN optical spectrum in VASP, 4 runs (97 to 100 atoms): 458 to 660 s each on 16 vCPUs (AMD EPYC)."]}